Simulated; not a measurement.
{"formula": "HfO2", "crystal": "monoclinic HfO2", "space_group": "P2_1/c", "property": "how much a point defect lowers the lattice thermal conductivity", "of": {"defect": "Mg on Hf's site", "site": "4e (0.2237, 0.0417, 0.2922)", "charge": 1, "unpaired_electrons": 1, "guest's_distance_from_that_site_in_r²SCAN_Å": 0.42, "masses_amu": {"Mg": 24.3, "Hf": 178.5}, "1e20_per_cm3_as_percent_of_the_atoms": 0.11}, "series": ["Defects on Hf's site in monoclinic HfO2, at a charge of +1, as scatterers of heat", "Mg on Hf's site in monoclinic HfO2, at each charge, as a scatterer of heat", "Mg on Hf's site in different crystals, at a charge of +1, as a scatterer of heat"], "method": {"programs": "VASP 6.6.1 for the forces, phono3py 4.13 for three-phonon scattering and the Boltzmann equation, FourPhonon 1.3 for four-phonon scattering, and our own scripts for the sum over the three lowest branches, isotope scattering (by Tamura's formula), relaxations, force constants and T-matrix", "steps": ["The defect's spin and starting structure were taken from a separate search of ours in VASP, among several structures. By that search's energies in r²SCAN, set against HSE06's band edges, this is its stable charge for Fermi levels from 0 to 0.72 eV above the valence-band top, in a gap of 5.68 eV.", "It was relaxed in r²SCAN in supercells of 72 and 144 sites, and from r²SCAN's structure in HSE06 and in PBEsol in 72, each at that method's own lattice constants, in a uniform background charge, with its spin held. Its distances and stretching constants are given for the large supercell in r²SCAN, and for the small one in the other two. ", "In each of those, force constants were calculated for the guest and its first neighbours, and for any far-moved or spin-bearing atoms and their neighbours, by moves of ±0.02 Å, with symmetry used for equivalent atoms. In r²SCAN's small supercell that was done for the nearest 19 atoms, out to about the second neighbours, and every method takes the outer ones' part from there. HSE06 and PBEsol take the change from the small supercell to the large one from r²SCAN. Further out, to about 9 Å, the change in the force constants comes from the defect's strain and the pure crystal's third-order constants.", "Each phonon's rate of scattering is the T-matrix's, which holds to all orders for one defect in an endless crystal (after Mingo and others, 2010). It's averaged over the defect's orientations, multiplied by the concentration, and added to the phonon's other rates. A rate that is given for a frequency is a weighted mean over the phonons within about 12% of it, each scaled to it as the fourth power (or within about 20% and as the square, for the pure crystal's). So near a sharp resonance it can be far from the rate at that very frequency. Mass and bonds interfere, so their separate parts don't add up to the whole. A resonance here is a frequency at which one scattering channel's phase shift rises through an odd multiple of π/2, where that channel scatters as strongly as it can. It may be sharp or very broad, and is counted only if the shift goes on by at least 0.1π before it falls back. The shifts are found with the crystal's spectrum smoothed over about 0.2% of its highest frequency, so a resonance that needs a sharper feature of that spectrum, such as a flat band's edge, isn't counted. In 200 tests on coarser grids of frequencies and wavevectors, 96% gave the same result within 3%. In the others the lowest resonance moved by up to 60%, or was found on only one grid.", "The pure crystal was relaxed in each method, at 0 K and with no thermal expansion. HSE06's was relaxed in r²SCAN with the hybrid's change in the forces and stress added, as found in a supercell of 72 atoms.", "Its harmonic force constants come from moving each atom by ±0.02 Å, in r²SCAN in a supercell of 144 atoms. HSE06's and PBEsol's are those, plus the method's own difference from r²SCAN in 72 atoms. Each supercell has one k-point, away from Γ, and a cutoff of 420 eV. The dipoles' long-range part has VASP's Born charges in PBEsol, and the electronic permittivity in r²SCAN from our DFT code. It's multiplied by 1.03 in HSE06 and 0.92 in PBEsol, as fitted to their distant force constants.", "Its third- and fourth-order constants were fitted to the forces in small, randomly shaken supercells, in r²SCAN and in PBEsol. HSE06 has no fit of its own. It takes r²SCAN's, with the third order multiplied by 1.02, the ratio of the two methods' cubic forces in one shaken supercell.", "The conductivity is the lattice's alone, with three-phonon, four-phonon and natural isotope scattering, and is a mean over directions unless one is named. Relaxation times were summed over a mesh of 2,197 wavevectors, except in the three lowest branches, which our own script summed over 6,000 distinct ones that crowd towards Γ. There the three- and four-phonon rates are interpolated, with the three-phonon ones near Γ calculated on meshes two and four times as fine. For longer waves than were calculated, both are taken to fall as the square of the frequency. What the full solution of the Boltzmann equation adds to the relaxation times' result was taken from a mesh of 125 wavevectors, and the tunnelling between branches was added."], "known_error": "This method missed our pass mark against measurements at 300 K. For 11 impurities that give few free carriers, r²SCAN's added thermal resistivity is typically off by a factor of 1.6, either way, where the mark was 1.5. The worst three are off by 2.5 to 3, and the conductivity itself typically by 22%. Of 21 pairs of their samples that differ clearly, 15 are in the right order. A twelfth impurity gave no result. No oxide is in that check. It's much worse for dopants that give free carriers. For five in Si, 3C-SiC and GaN, the measured added resistivity is typically four times r²SCAN's, and can be far more, probably because the carriers' own scattering is left out. So these values aren't those of a crystal with that many free carriers. The change in the force constants is cut off beyond the nearest atoms, in every method alike. Against r²SCAN's own forces for a frozen sound wave, on ten dopants, that put the bonds' part of the scattering off by about 10% in the middle of the acoustic band, and by a typical factor of 1.5 (2.7 at worst) at the lowest frequencies tested, either way. Against published calculations of 12 defects, r²SCAN's added resistivity is within 40% for nine. For three shallow dopants it's about two to four times smaller than theirs, which we haven't explained."}, "results": {"r²SCAN": {"mean_conductivity_at_300_K_without_free_carriers_W_per_m_K": {"pure": 13.1, "1e17 per cm³": 13.1, "1e18 per cm³": 13.0, "1e19 per cm³": 12.2, "1e20 per cm³": 8.71, "1e21 per cm³": 3.97}, "defects_per_cm3_that_lower_it_by": {"a tenth": 1.6e+19, "half": 2.6e+20}, "with_1e20_defects_per_cm3": {"fall_at_300_K_percent": 33, "added_thermal_resistivity_at_300_K_m_K_per_kW": 38, "conductivity_at_300_K_with_part_of_the_scattering_W_per_m_K": {"the change of mass alone": 12.2, "the change of the bonds alone": 8.48}, "other_conductivities_W_per_m_K": {"along a, at 300 K": {"pure": 13.1, "with_defects": 8.82}, "along b, at 300 K": {"pure": 14.9, "with_defects": 9.56}, "across a and b, at 300 K": {"pure": 11.2, "with_defects": 7.75}, "at 200 K": {"pure": 21.7, "with_defects": 11.8}, "at 400 K": {"pure": 9.51, "with_defects": 7.03}, "at 600 K": {"pure": 6.32, "with_defects": 5.18}, "with boundaries that limit free paths to 20 nm, at 300 K": {"pure": 5.41, "with_defects": 4.2}, "with boundaries that limit free paths to 100 nm, at 300 K": {"pure": 8.42, "with_defects": 5.73}, "with boundaries that limit free paths to 1000 nm, at 300 K": {"pure": 11.4, "with_defects": 7.33}}, "below_which_half_of_the_heat_is_carried_by_relaxation_times_at_300_K": {"frequency_THz": {"pure": 2.3}, "free_path_nm": {"pure": 41}}, "mean_scattering_rates_of_phonons_at_300_K_per_ns": {"1.5 THz": {"by_the_defects": 30, "by_their_mass_alone": 0.75, "by_their_bonds_alone": 61, "in_the_pure_crystal": 40}, "2 THz": {"by_the_defects": 120, "by_their_mass_alone": 2.3, "by_their_bonds_alone": 160, "in_the_pure_crystal": 61}, "3 THz": {"by_the_defects": 89, "by_their_mass_alone": 13, "by_their_bonds_alone": 96, "in_the_pure_crystal": 120}, "4 THz": {"by_the_defects": 120, "by_their_mass_alone": 38, "by_their_bonds_alone": 100, "in_the_pure_crystal": 180}, "6 THz": {"by_the_defects": 140, "by_their_mass_alone": 51, "by_their_bonds_alone": 130, "in_the_pure_crystal": 330}, "8 THz": {"by_the_defects": 150, "by_their_mass_alone": 18, "by_their_bonds_alone": 140, "in_the_pure_crystal": 670}}}, "lowest_resonance": {"frequency_THz": 2.1}, "the_guest's_neighbours": [{"to": "1 O", "distance_Å": 2.02, "stretching_constant_eV_per_Å2": 3.7}, {"to": "1 O", "distance_Å": 2.03, "stretching_constant_eV_per_Å2": 3.0}, {"to": "1 O", "distance_Å": 2.03, "stretching_constant_eV_per_Å2": 6.0}, {"to": "1 O", "distance_Å": 2.06, "stretching_constant_eV_per_Å2": 2.1}, {"to": "1 O", "stretching_constant_eV_per_Å2": 0.4}, {"to": "1 O", "distance_Å": 2.23, "stretching_constant_eV_per_Å2": -0.6}, {"to": "1 O", "distance_Å": 2.4, "stretching_constant_eV_per_Å2": 0.4}], "Hf's_neighbours_in_the_pure_crystal": [{"to": "1 O", "distance_Å": 2.03, "stretching_constant_eV_per_Å2": 7.6}, {"to": "1 O", "stretching_constant_eV_per_Å2": 6.7}, {"to": "2 O", "distance_Å": 2.13, "stretching_constant_eV_per_Å2": 4.0}, {"to": "1 O", "stretching_constant_eV_per_Å2": 3.6}, {"to": "1 O", "distance_Å": 2.22, "stretching_constant_eV_per_Å2": 0.2}, {"to": "1 O", "distance_Å": 2.24, "stretching_constant_eV_per_Å2": 1.1}], "principal_stiffnesses_against_moving_that_atom_alone_eV_per_Å2": {"Mg": [7.4, 10.9, 14.8], "Hf in the pure crystal": [23.6, 24.7, 25.1]}}, "HSE06": {"mean_conductivity_at_300_K_without_free_carriers_W_per_m_K": {"pure": 13.0, "1e17 per cm³": 13.0, "1e18 per cm³": 13.0, "1e19 per cm³": 12.4, "1e20 per cm³": 9.2, "1e21 per cm³": 4.29}, "defects_per_cm3_that_lower_it_by": {"a tenth": 2.2e+19, "half": 3.2e+20}, "with_1e20_defects_per_cm3": {"fall_at_300_K_percent": 29, "added_thermal_resistivity_at_300_K_m_K_per_kW": 32, "conductivity_at_300_K_with_part_of_the_scattering_W_per_m_K": {"the change of mass alone": 12.2, "the change of the bonds alone": 8.78}, "other_conductivities_W_per_m_K": {"along a, at 300 K": {"pure": 13.2, "with_defects": 9.35}, "along b, at 300 K": {"pure": 14.6, "with_defects": 10.0}, "across a and b, at 300 K": {"pure": 11.4, "with_defects": 8.23}, "at 200 K": {"pure": 21.7, "with_defects": 12.6}, "at 400 K": {"pure": 9.49, "with_defects": 7.35}, "at 600 K": {"pure": 6.31, "with_defects": 5.37}, "with boundaries that limit free paths to 20 nm, at 300 K": {"pure": 5.4, "with_defects": 4.26}, "with boundaries that limit free paths to 100 nm, at 300 K": {"pure": 8.4, "with_defects": 5.96}, "with boundaries that limit free paths to 1000 nm, at 300 K": {"pure": 11.3, "with_defects": 7.76}}, "below_which_half_of_the_heat_is_carried_by_relaxation_times_at_300_K": {"frequency_THz": {"pure": 2.3}, "free_path_nm": {"pure": 41}}, "mean_scattering_rates_of_phonons_at_300_K_per_ns": {"1.5 THz": {"by_the_defects": 18, "by_their_mass_alone": 0.73, "by_their_bonds_alone": 30, "in_the_pure_crystal": 40}, "2 THz": {"by_the_defects": 61, "by_their_mass_alone": 2.2, "by_their_bonds_alone": 150, "in_the_pure_crystal": 61}, "3 THz": {"by_the_defects": 92, "by_their_mass_alone": 13, "by_their_bonds_alone": 97, "in_the_pure_crystal": 120}, "4 THz": {"by_the_defects": 120, "by_their_mass_alone": 37, "by_their_bonds_alone": 100, "in_the_pure_crystal": 190}, "6 THz": {"by_the_defects": 140, "by_their_mass_alone": 51, "by_their_bonds_alone": 130, "in_the_pure_crystal": 330}, "8 THz": {"by_the_defects": 150, "by_their_mass_alone": 19, "by_their_bonds_alone": 130, "in_the_pure_crystal": 670}}}, "lowest_resonance": {"frequency_THz": 4.4}, "the_guest's_neighbours": [{"to": "1 O", "distance_Å": 2.02, "stretching_constant_eV_per_Å2": 3.6}, {"to": "1 O", "distance_Å": 2.03}, {"to": "1 O", "stretching_constant_eV_per_Å2": 5.6}, {"to": "1 O"}, {"to": "1 O", "stretching_constant_eV_per_Å2": 0.0}, {"to": "1 O", "distance_Å": 2.22, "stretching_constant_eV_per_Å2": -0.7}, {"to": "1 O", "distance_Å": 2.43, "stretching_constant_eV_per_Å2": 0.1}], "Hf's_neighbours_in_the_pure_crystal": [{"to": "1 O", "distance_Å": 2.03, "stretching_constant_eV_per_Å2": 7.2}, {"to": "1 O", "stretching_constant_eV_per_Å2": 6.5}, {"to": "2 O", "distance_Å": 2.12, "stretching_constant_eV_per_Å2": 4.0}, {"to": "1 O", "stretching_constant_eV_per_Å2": 3.6}, {"to": "1 O", "distance_Å": 2.22, "stretching_constant_eV_per_Å2": -0.2}, {"to": "1 O", "distance_Å": 2.23, "stretching_constant_eV_per_Å2": 1.0}], "principal_stiffnesses_against_moving_that_atom_alone_eV_per_Å2": {"Mg": [7.3, 11.2, 15.3], "Hf in the pure crystal": [24.0, 25.2, 25.5]}}, "PBEsol": {"mean_conductivity_at_300_K_without_free_carriers_W_per_m_K": {"pure": 13.2, "1e17 per cm³": 13.2, "1e18 per cm³": 13.1, "1e19 per cm³": 12.1, "1e20 per cm³": 8.2, "1e21 per cm³": 3.59}, "defects_per_cm3_that_lower_it_by": {"a tenth": 1.2e+19, "half": 2e+20}, "with_1e20_defects_per_cm3": {"fall_at_300_K_percent": 38, "added_thermal_resistivity_at_300_K_m_K_per_kW": 46, "conductivity_at_300_K_with_part_of_the_scattering_W_per_m_K": {"the change of mass alone": 12.4, "the change of the bonds alone": 8.05}, "other_conductivities_W_per_m_K": {"along a, at 300 K": {"pure": 13.0, "with_defects": 8.22}, "along b, at 300 K": {"pure": 15.4, "with_defects": 9.12}, "across a and b, at 300 K": {"pure": 11.3, "with_defects": 7.27}, "at 200 K": {"pure": 22.2, "with_defects": 11.0}, "at 400 K": {"pure": 9.56, "with_defects": 6.66}, "at 600 K": {"pure": 6.33, "with_defects": 4.97}, "with boundaries that limit free paths to 20 nm, at 300 K": {"pure": 5.37, "with_defects": 4.1}, "with boundaries that limit free paths to 100 nm, at 300 K": {"pure": 8.44, "with_defects": 5.48}, "with boundaries that limit free paths to 1000 nm, at 300 K": {"pure": 11.4, "with_defects": 6.86}}, "below_which_half_of_the_heat_is_carried_by_relaxation_times_at_300_K": {"frequency_THz": {"pure": 2.3}, "free_path_nm": {"pure": 42}}, "mean_scattering_rates_of_phonons_at_300_K_per_ns": {"1.5 THz": {"by_the_defects": 120, "by_their_mass_alone": 0.79, "by_their_bonds_alone": 170, "in_the_pure_crystal": 40}, "2 THz": {"by_the_defects": 140, "by_their_mass_alone": 2.4, "by_their_bonds_alone": 130, "in_the_pure_crystal": 60}, "3 THz": {"by_the_defects": 84, "by_their_mass_alone": 13, "by_their_bonds_alone": 100, "in_the_pure_crystal": 120}, "4 THz": {"by_the_defects": 110, "by_their_mass_alone": 38, "by_their_bonds_alone": 98, "in_the_pure_crystal": 180}, "6 THz": {"by_the_defects": 140, "by_their_mass_alone": 51, "by_their_bonds_alone": 130, "in_the_pure_crystal": 320}, "8 THz": {"by_the_defects": 140, "by_their_mass_alone": 19, "by_their_bonds_alone": 130, "in_the_pure_crystal": 670}}}, "lowest_resonance": {"frequency_THz": 1.7}, "the_guest's_neighbours": [{"to": "1 O", "distance_Å": 2.03, "stretching_constant_eV_per_Å2": 5.9}, {"to": "2 O"}, {"to": "1 O"}, {"to": "1 O", "stretching_constant_eV_per_Å2": 0.5}, {"to": "1 O", "distance_Å": 2.22, "stretching_constant_eV_per_Å2": -0.2}, {"to": "1 O", "distance_Å": 2.41, "stretching_constant_eV_per_Å2": 0.7}], "Hf's_neighbours_in_the_pure_crystal": [{"to": "1 O", "distance_Å": 2.03, "stretching_constant_eV_per_Å2": 7.2}, {"to": "1 O", "stretching_constant_eV_per_Å2": 6.7}, {"to": "2 O", "distance_Å": 2.13, "stretching_constant_eV_per_Å2": 4.1}, {"to": "1 O", "stretching_constant_eV_per_Å2": 3.5}, {"to": "1 O", "distance_Å": 2.22, "stretching_constant_eV_per_Å2": 0.3}, {"to": "1 O", "distance_Å": 2.22, "stretching_constant_eV_per_Å2": 1.7}], "principal_stiffnesses_against_moving_that_atom_alone_eV_per_Å2": {"Mg": [7.4, 10.4, 14.1], "Hf in the pure crystal": [23.0, 24.4, 24.5]}}}, "structure": {"host": {"cell_in_Å": {"r²SCAN": {"a": 5.09, "b": 5.158, "c": 5.266, "β": 99.473}, "HSE06": {"a": 5.091, "b": 5.147, "c": 5.263, "β": 99.523}, "PBEsol": {"a": 5.075, "b": 5.156, "c": 5.243, "β": 99.625}}, "sites_in_r²SCAN": [["Hf", "4e", 0.2237, 0.0417, 0.2922], ["O", "4e", 0.0523, 0.7422, 0.5209], ["O", "4e", 0.4295, 0.1655, 0.6568]], "starting_structure": "a measured one from the Crystallography Open Database"}, "the_guest's_place_in_r²SCAN_as_fractions_of_the_cell": [0.145, 0.024, 0.3], "nearby_atoms_in_r²SCAN_in_Å_from_the_guest_with_x_along_a_and_y_in_the_plane_of_a_and_b": [["Mg", 0.0, 0.0, 0.0], ["O", -1.27, 1.24, 0.98], ["O", -0.74, -1.49, 1.16], ["O", 1.98, 0.06, -0.47], ["O", -0.32, -1.41, -1.47], ["O", -0.68, 1.17, -1.68], ["O", 1.13, 0.7, 1.79], ["O", 1.83, 1.37, -0.74], ["Hf", -2.24, -0.33, 2.12], ["Hf", -1.82, -2.49, -0.47], ["O", -2.99, -0.98, 0.22], ["Hf", -1.78, 2.64, -0.47], ["Hf", -0.02, 2.2, 2.52], ["Hf", -1.36, -0.34, -3.04]]}, "notes": {"on all the methods": ["These values are for this defect alone, spread at random, with no clusters or precipitates. The higher concentrations may be far more than the crystal can dissolve.", "A charged defect comes with free carriers or with other defects that balance its charge, and their own scattering is left out, as is any heat that carriers conduct. For a shallow dopant, the free carriers can scatter more than the dopant does.", "The charge's pull on the ions is included only within the supercell. In 16 tests in r²SCAN, carrying it on to 11 Å by Coulomb's law typically raised the added resistivity by about 10% (from −4 to +21%), so it's probably a little low here, unless other charges screen that pull. The rates at the lowest frequencies typically rose by half, and at most nearly threefold, while some others fell. In 56 more tests it moved the lowest resonance by over 10% in about a tenth, and at most by a factor of two.", "Scattering by the defect's spin, or by its hopping between equivalent distortions, is left out.", "Spin–orbit coupling is left out.", "In r²SCAN, the added resistivity at 1e20 per cm³ changes by 0.91% without the finest mesh of wavevectors, by relaxation times, and by 0.2% if the second neighbours' own force constants come from the strain alone.", "One of the pure crystal's shear moduli can be found from its long waves in two ways, which elasticity requires to agree. As speeds of sound, they differ by 9% in r²SCAN, probably from errors in the supercell's most distant force constants. ", "The fit of r²SCAN's third-order constants leaves 9.4% of the cubic forces unexplained, against 3 to 6% in most of our crystals, so the pure crystal's scattering is less sure.", "The pure crystal's own force constants and scattering rates were calculated once beforehand, in 731 core-hours, which the runs below leave out.", "VASP prints its BRMIX warning once in a charged cell's first, rough run, since that starts from neutral atoms' density. That one is harmless."], "on r²SCAN": ["One distortion of the atoms around the defect is nearly unstable, with 3.9% of its stiffness in the pure crystal. Small errors in the force constants then matter much, so these values are rough."], "on PBEsol": ["One distortion of the atoms around the defect is nearly unstable, with 2.5% of its stiffness in the pure crystal. Small errors in the force constants then matter much, so these values are rough."]}, "run_times": ["r²SCAN relaxation in VASP, 2 runs (72 atoms): 1,243 to 1,701 s each on 16 vCPUs (AMD EPYC, Intel Xeon).", "r²SCAN force constants in VASP, 10 runs (72 atoms): 1,144 to 2,109 s each on 16 vCPUs (AMD EPYC, Intel Xeon).", "the change in the force constants, and the supercell's stability, 4 runs: 1 to 3 s each on 4 vCPUs (AMD EPYC, Intel Xeon).", "r²SCAN relaxation in VASP, 3 runs (144 atoms): 1,489 to 2,595 s each on 32 vCPUs (AMD EPYC).", "r²SCAN force constants in VASP, 14 runs (144 atoms): 1,656 to 7,700 s each on 32 vCPUs (AMD EPYC, Intel Xeon).", "the T-matrix, and the Boltzmann equation in phono3py, 3 runs: 167 to 187 s each on 16 vCPUs (Intel Xeon).", "the scattering's phase shifts, for any resonances, 3 runs: 90 to 98 s each on 16 vCPUs (AMD EPYC).", "HSE06 relaxation in VASP, 2 runs (72 atoms): 1,268 to 2,283 s each on 32 vCPUs (AMD EPYC, Intel Xeon).", "HSE06 single point, with the orbitals' phases, in VASP (72 atoms): 702 s on 32 vCPUs (AMD EPYC).", "HSE06 force constants in VASP, 14 runs (72 atoms): 1,978 to 3,083 s each on 32 vCPUs (AMD EPYC, Intel Xeon).", "PBEsol relaxation in VASP (72 atoms): 817 s on 16 vCPUs (AMD EPYC).", "PBEsol force constants in VASP, 3 runs (72 atoms): 817 to 2,591 s each on 16 vCPUs (AMD EPYC, Intel Xeon)."]}